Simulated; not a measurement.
{"formula": "Ti2RuB2", "space_group": "P4/mbm", "property": "Mössbauer parameters", "of": {"nucleus": "99Ru"}, "method": {"name": "r²SCAN", "program": "dft", "known_error": "In our tests its isomer shifts missed 11 measured ones by 0.06 mm/s on average, of a range of 1.9."}, "notes": ["The parameters are for atoms at rest. Velocities are for the γ ray of 89.4 keV. The coupling is eQVzz, for the excited level's tabulated quadrupole moment Q of +231 mb (Stone, IAEA, INDC(NDS)-0833, 2021).", "The isomer shift is against Ru metal, from the density at the nucleus by a straight line that is fitted to the measured shifts of 11 sites. Four of those are complex ions, which we calculated in salts of our own choice. We haven't compared this nucleus's calculated couplings with measured ones."], "structure": {"cell": {"a": 5.848, "c": 3.182}, "sites": [["Ti", "4g", 0.1777, 0.6777, 0], ["Ru", "2b", 0, 0, 0.5], ["B", "4h", 0.3908, 0.8908, 0.5]], "relaxed_in": "r²SCAN", "starting_structure": "a calculated one from the Alexandria database"}, "values": {"sites": {"Ru": {"isomer_shift_mm_per_s": 0.06, "quadrupole_coupling_mm_per_s": 0.88, "Vzz_1e21_V_per_m2": 11.3, "asymmetry": 0, "Vzz_axis": "along c"}}}, "ground_state": {"method": "r²SCAN", "program": "dft", "energy_above_hull_meV_per_atom": 48, "magnetic_order": "none"}, "notes_on_the_results": {"notes": ["By Löwdin's projections, Ru's d orbitals hold 7.20 electrons, and dxy + dx²−y² − (dxz + dyz)/2 − dz² is −0.12, with z along the axis of Vzz. These counts move charge from anions to cations, so they compare only between sites with like neighbours, and to about 0.03 electron. A positive imbalance makes Vzz more positive, but uneven p orbitals, which aren't counted, often outweigh it."]}, "run_times": {"this_property": ["r²SCAN single point with electric field gradients (10 atoms, 3,630 k-points): 9 s on 16 vCPUs (AMD EPYC).", "r²SCAN single point with electric field gradients (10 atoms, 1,664 k-points): 12 s on 4 vCPUs (AMD EPYC).", "r²SCAN single point (10 atoms, 784 k-points): 9 s on 4 vCPUs (AMD EPYC).", "Together these used 3.8 vCPU-minutes."]}}